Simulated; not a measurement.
{"formula": "FeO", "space_group": "C2/m", "property": "core-level shift in X-ray photoemission", "of": {"line": "O 1s", "reference": "IrO₂, in space group 136"}, "method": {"name": "r²SCAN without a U or spin–orbit coupling, with a core electron lifted to the Fermi level on one atom in a supercell of 60 atoms, and the valence electrons relaxed (ΔSCF). Our own script subtracts the reference crystal's result", "program": "VASP 6.6.1", "known_error": "Our only tests on magnets were ten lines of Fe, Co, Ni, NiO, Co₃Sn₂S₂, CuBi₂O₄ and VN (to which r²SCAN gives moments), of which divalent Cu's lay 1.5 eV below the measured one, and the others from 0.7 below to 0.4 above, while in ionic oxides without moments most lines were about 1 eV too high."}, "notes": ["The spins were started in the crystal's antiferromagnetic order, but without its U. The reference, IrO₂, is calculated with no moments allowed, so any shift includes what the moments themselves do.", "A positive shift is a higher binding energy than the reference's. The initial-state part is from the level's depth in the ground state, and the screening part is positive where the hole is screened less well than in the reference. Satellites, vibrations and surfaces are left out.", "The level's depth is from the crystal's own cell, and the screening part from two runs of the supercell with the same settings, with the hole and without. There the hole's atom is a species of its own, and the others may have softer PAW files.", "The reference was calculated at its measured structure.", "The remaining notes are on the crystal's structure and ground state.", "The crystal's structure is within 0.1 Å of space group Immm.", "A real form can lie above another if it is made at high pressure or temperature. DFT can also misrank two forms, as r²SCAN puts rutile above anatase, and hcp Co above bcc.", "In our tests on oxides, the gap in r²SCAN with a U missed measured ones by 0.5 eV on average, and was about as often too wide as too narrow.", "r²SCAN+U can choose the wrong magnetic order, or give one to a crystal that really has none.", "With a U, an order of the d orbitals can distort a crystal far more than it really does."], "caution": "Some of these results are doubtful; see the notes after them.", "structure": {"cell": {"a": 5.33, "b": 3.096, "c": 2.956, "beta": 123.14}, "sites": [["Fe", "2a", 0, 0, 0], ["O", "2d", 0, 0.5, 0.5]], "relaxed_in": "r²SCAN+U (U = 2.5 eV on Fe)", "starting_structure": "a measured one from the Crystallography Open Database"}, "values": {"binding_energy_shift_eV": null, "counted_from": "the Fermi level", "reference_counted_from": "the Fermi level"}, "ground_state": {"method": "r²SCAN+U", "program": "our DFT code", "energy_above_hull_meV_per_atom": 31, "magnetic_order": "antiferromagnetic", "kind_of_order_is_decided_in_this_method": false}, "notes_on_the_results": {"notes": ["Without any hole, VASP's electrons ended with no gap, and so not in the crystal's own state. These numbers are that other state's, and aren't counted as this crystal's values.", "These are the figures that aren't counted. O: 530.62 eV, which is 0.62 higher than in IrO₂: +0.24 from the level's depth in the ground state, and +0.38 from the screening of the hole.", "Its ground state has a gap, but any that it has in VASP's r²SCAN is too narrow to be told from none on this mesh, so it is treated as a metal.", "The remaining notes are on the crystal's structure and ground state.", "The crystal's relaxation began in space group R-3m with 2 atoms in the primitive cell, and didn't keep that symmetry.", "Another structure of this formula, one from the Materials Project in space group C2/c, lies 14 meV per atom below the crystal.", "The lowest calculated mixture of competing phases rests on the fitted energy of Fe, with which that metal's compounds are usually off by 0.1 eV for each of its atoms, and seldom by over 0.3. Alloys and other metal-rich compounds of Fe are left out in r²SCAN+U, and one of them might lower the mixture.", "The magnetic order is undecided, since a last start reached a state below the one that is given, and no other orders were tried there.", "The magnetic order is in doubt, since the runs that ranked the orders may have filled the orbitals differently.", "Relaxed from bonds that are long and short in turn from ion to ion, which the starting structure's symmetry forbids, the crystal reaches a state with opposed spins that lies 23 meV per Fe below the state that is given, with a gap of about 1.6 eV. That shifts atoms by up to 0.15 Å, and the gain includes any tilts or other moves that come with it. So it would distort, and the values are the undistorted crystal's."]}, "run_times": {"this_property": ["VASP, r²SCAN ground state with its core levels, 2 runs: 61 s (6 atoms, 1,408 k-points) and 1.9 min (4 atoms, 1,008 k-points, spin-polarised) on 16 vCPUs.", "VASP, r²SCAN ΔSCF core-level binding energy from a ground state and a core-hole run, 2 runs: 15 min (48 atoms, 75 k-points) and 2.6 h (60 atoms, 45 k-points, spin-polarised) on 16 vCPUs.", "Together these used 47 vCPU-hours.", "Its runs, timed or not, include those on its reference."]}}